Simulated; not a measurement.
{"formula": "Ba4AgZr3O12", "space_group": "Im-3m", "property": "relaxed structure and formation energy", "method": {"name": "r²SCAN", "program": "dft", "known_error": "On oxides and halides in our tests, it missed measured formation enthalpies by 0.07 eV per atom and volumes by 1% on average. Its competing phases and elements may have used any of our builds. Put on one zero, their energies agreed within 0.13 meV per atom in nine of ten, but about one magnetic run in fifty ended in another state."}, "notes": ["A learned potential took the relaxation's first steps, and DFT finished it. No distortion of lower symmetry was looked for, except any that an order of spins or orbitals brings, so the crystal may be unstable against one.", "The hull is built from a list of measured and predicted phases of these elements, in the same method. Most of those were relaxed by a learned potential and then loosely by DFT, which in a few left the potential's cell as it was.", "In our tests the cohesive energies of 22 transition metals missed by 0.4 eV per atom on average, and a compound carries its elements' errors in proportion.", "The states at the Fermi level are averaged over about 0.1 eV.", "A label such as O1 counts that element's sites, in the structure's order.", "Our list of phases has no other structure of this formula, so none was compared."], "caution": "Some of these results are doubtful; see the notes after them.", "values": {"formation_energy_eV_per_atom": -2.978, "energy_above_hull_meV_per_atom": 63, "cohesive_energy_eV_per_atom": 6.09, "band_gap_eV": 0.0, "states_at_fermi_level_per_eV_per_atom": 0.17, "unenhanced_sommerfeld_coefficient_mJ_per_K2_per_mol_of_atoms": 0.39, "density_g_per_cm3": 6.38, "volume_Å3_per_atom": 14.62, "magnetic_order": "none", "dimensions_of_bonding": 3, "is_polar": false, "nearest_neighbours_Å": {"Zr–O": 2.08, "Ag–O": 2.1, "Ba–O": 2.96}, "neighbours": {"Ag": "6 O at 2.10 Å [AgO₆ octahedron]", "Ba": "12 O at 2.96 Å [BaO₁₂ cuboctahedron]", "Zr": "6 O (2 at 2.08 and 4 at 2.09 Å) [ZrO₆ octahedron]", "O1": "2 Zr at 2.09 Å (180° apart) and 4 Ba at 2.96 Å", "O2": "1 Zr at 2.08 Å, 1 Ag at 2.10 Å (Zr–O–Ag 180°) and 4 Ba at 2.96 Å"}, "shortest_distances_of_other_pairs_Å": {"Ag–Ba": 3.62, "Ba–Zr": 3.62}, "lowest_mixture_of_other_formulas": [{"formula": "BaZrO3", "space_group": "Pm-3m", "share_of_atoms": 0.75, "formation_energy_eV_per_atom": -3.596, "structure_is_from": "the Materials Project"}, {"formula": "BaAg2O4", "space_group": "I4_1/a", "share_of_atoms": 0.175, "formation_energy_eV_per_atom": -1.074, "structure_is_by_analogy": true}, {"formula": "BaO2", "space_group": "I4/mmm", "share_of_atoms": 0.075, "formation_energy_eV_per_atom": -2.087, "structure_is_from": "the Materials Project"}], "energy_above_that_mixture_meV_per_atom": 63}, "structure": {"cell": {"a": 8.363}, "sites": [["Ag", "2a", 0, 0, 0], ["Ba", "8c", 0.25, 0.25, 0.25], ["Zr", "6b", 0, 0.5, 0.5], ["O", "12d", 0.25, 0, 0.5], ["O", "12e", 0.2515, 0, 0]], "relaxed_in": "r²SCAN", "before_relaxation": {"source": "a calculated one from the Alexandria database", "space_group": "Im-3m", "cell": {"a": 8.472}, "sites": [["Ag", "2a", 0, 0, 0], ["Ba", "8c", 0.25, 0.25, 0.25], ["Zr", "6b", 0, 0.5, 0.5], ["O", "12d", 0.25, 0, 0.5], ["O", "12e", 0.2521, 0, 0]]}}, "notes_on_the_results": {"notes": ["Through its 6 O, Ag shares faces with 8 Ba, and corners with 6 Zr. Through its 12 O, Ba shares faces with 2 Ag, 6 Ba and 6 Zr, and corners with 12 Ba. Through its 6 O, Zr shares faces with 8 Ba, and corners with 2 Ag and 4 Zr (Zr–O–Zr 180°).", "The formation energy is relative to fcc Ag, bcc Ba, ω-Zr (lower in r²SCAN than its usual form) and O₂ molecules.", "No lower state came from starting with parallel or opposed spins.", "Its Fermi level lies about 0.9 eV below a gap of about 3.0 eV, with 3 holes between them for every 20 atoms.", "By the formula's charges, there are holes on its Ag or its anions, which r²SCAN may spread too far. So the real crystal may have moments or a gap, as most other salts with such holes do in our calculations."]}, "run_times": {"relaxation_and_ground_state": ["The learned potential PET-MAD, first guess at the structure, which DFT may not use (20 atoms): 16 s on 4 vCPUs (AMD EPYC).", "r²SCAN single point, 12 runs: from 7 s (20 atoms, 4×4×4 k-mesh, light settings) to 30 s (40 atoms, 32 k-points, spin-polarised, light settings) on 4 vCPUs (AMD EPYC), summing to 3.1 min.", "r²SCAN single point, 2 runs (40 atoms, 32 k-points, spin-polarised, light settings): 10 to 24 s each on 16 vCPUs (AMD EPYC).", "r²SCAN relaxation (20 atoms, 5×5×5 k-mesh, 5 steps): 9 s on 16 vCPUs (AMD EPYC).", "r²SCAN single point with band energies (20 atoms, 6×6×6 k-mesh, bands at 47 k-points): 9 s on 16 vCPUs (AMD EPYC).", "Together these used 27 vCPU-minutes."]}}